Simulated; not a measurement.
{"formula": "La2RhSi3", "space_group": "P6/mmm", "property": "plasma frequency and Fermi velocity", "method": {"name": "r²SCAN", "program": "The DFT code and BoltzTraP2 26.3.1", "known_error": "In our tests on 28 metals, its plasma frequencies missed the measured ones by 13% in the median and were mostly too high, most of all in the magnets Fe and FeSn, at 1.7 and 2.6 times the measured."}, "notes": ["BoltzTraP2 interpolated the bands from 1144 irreducible k-points. The sums over the Fermi surface are at 300 K, without spin–orbit coupling. The plasma frequency is Drude's, unscreened. All electrons are taken to have one mean free path λ, which isn't calculated. Correlations that make electrons heavier are left out."], "values": {"plasma_frequency_eV": 2.64, "rms_fermi_velocity_1e5_m_per_s": 4.23, "resistivity_times_mean_free_path_1e-16_ohm_m2": 31.8, "lowest_plasma_frequency_eV": 2.6, "highest_plasma_frequency_eV": 2.71, "resistivity_times_mean_free_path_along_best_axis_1e-16_ohm_m2": 25.9, "resistivity_times_mean_free_path_along_worst_axis_1e-16_ohm_m2": 35.9}, "structure": {"cell": {"a": 8.293, "c": 4.37}, "sites": [["La", "1a", 0, 0, 0], ["La", "3f", 0.5, 0, 0], ["Rh", "2d", "1/3", "2/3", 0.5], ["Si", "6m", 0.1667, 0.3334, 0.5]], "relaxed_in": "r²SCAN", "starting_structure": "a calculated one from the Materials Project"}, "ground_state": {"method": "r²SCAN", "program": "dft", "energy_above_hull_meV_per_atom": 0, "magnetic_order": "none"}, "notes_on_the_results": {"notes": ["The plasma frequency is 2.60 eV in the ab plane and 2.71 along c, with a root mean square of 2.64.", "The resistivity times λ is 35.9 × 10⁻¹⁶ Ω m² in the ab plane and 25.9 along c, with a harmonic mean of 31.8.", "The remaining notes are on the crystal's structure and ground state.", "The crystal's relaxation began in space group P6_3/mmc with 24 atoms in the primitive cell, and ended within 0.03 Å of the higher symmetry of space group P6/mmm."]}, "run_times": {"this_property": ["r²SCAN single point with band energies (12 atoms, 225 k-points, bands at 42 k-points): 27 s on 4 vCPUs (AMD EPYC).", "r²SCAN single point with band energies, 8 runs (12 atoms, 225 k-points): from 9 s (bands at 80 k-points) to 37 s (bands at 1,144 k-points) on 16 vCPUs (AMD EPYC), summing to 2.3 min.", "BoltzTraP2, band interpolation and Boltzmann transport, 5 runs (12 atoms, 6 bands): from 3 s (42 irreducible k-points) to 14 s (1,144 irreducible k-points) on 4 vCPUs (AMD EPYC), summing to 30 s.", "Together these used 40 vCPU-minutes."]}}